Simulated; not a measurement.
{"formula": "BaScIrO6", "space_group": "P312", "property": "band gap", "method": {"name": "HSE06, without phonons or spin–orbit coupling", "program": "The DFT code (and the DFT code for the ground state's spin–orbit coupling)", "known_error": "In our one test on a magnet of a 4d or 5d metal HSE06's gap was about 2 eV wider than the measured one, and in 44 magnetic insulators of 3d metals it missed by 0.7 eV on average."}, "notes": ["Whether the gap is direct is judged in the zone of the magnetic cell, which is twice as large as the crystal's primitive cell and folds its bands.", "Spin–orbit coupling, which is left out, may change this gap.", "An atomic sphere holds only a third to three quarters of a 4d or 5d ion's spin.", "The remaining notes are on the crystal's structure and ground state.", "The magnetic orders were compared without spin–orbit coupling, which is strong on Ir, and can change which is lowest.", "r²SCAN can choose the wrong magnetic order, or give one to a crystal that really has none."], "caution": "Some of these results are doubtful; see the notes after them.", "structure": {"cell": {"a": 5.344, "c": 5.682}, "sites": [["Ba", "1a", 0, 0, 0], ["Sc", "1d", "1/3", "2/3", 0.5], ["Ir", "1f", "2/3", "1/3", 0.5], ["O", "6l", 0.3943, 0.027, 0.6916]], "relaxed_in": "r²SCAN", "starting_structure": "a calculated one from the Alexandria database"}, "values": {"band_gap_eV": 1.26, "gap_type": "indirect", "least_direct_gap_eV": 1.36, "band_gap_with_spin_orbit_eV": null, "sizes_of_the_largest_moments_within_atomic_spheres_μB": {"Ir": 0.77, "O": 0.21}}, "ground_state": {"method": "r²SCAN", "program": "The DFT code, and the DFT code for spin–orbit coupling, in r²SCAN's locally collinear form", "energy_above_hull_meV_per_atom": 102, "band_gap_eV": 0.19, "band_gap_with_spin_orbit_eV": 0.16, "magnetic_order": "antiferromagnetic"}, "notes_on_the_results": {"notes": ["HSE06 can hold up moments and open a false gap in a compound of a 4d or 5d metal that is really a metal, as many ruthenates and molybdates are.", "HSE06 with spin–orbit coupling isn't set up here for magnets. The change that the coupling makes in r²SCAN would leave a gap of 1.23 eV, but what it does to this partly filled shell there needn't hold in HSE06.", "The remaining notes are on the crystal's structure and ground state.", "A distortion to a lower symmetry strains the crystal by up to 0.9% and shifts atoms by up to 0.04 Å, which is averaged out in the structure that is given.", "The two runs' gaps are 0.16 eV with the coupling and 0.19 eV without it. The gap with the coupling is given as it stands, so its difference from the ground state's own gap includes the change of PAW data. The spins' common axis was held where it started, and another may be lower in energy.", "With spin–orbit coupling, Ir's spin density can point many ways within each atom, and r²SCAN has no unique form for that. The run with it takes the locally collinear form, which follows the spin's direction at each point. The gap and Ir's spin can depend strongly on that choice, and on the code. The projected form, which is the DFT code's default and takes only the spin along one axis, tends to give narrower gaps, and the multicollinear form wider ones. None is known to be the most accurate."]}, "run_times": {"this_property": ["HSE06 single point with band energies, 3 runs (18 atoms, 24 k-points, spin-polarised): from 74 s (bands at 5 k-points) to 2.0 min (bands at 7 k-points) on 16 vCPUs (AMD EPYC), summing to 5.0 min."]}}